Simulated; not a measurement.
{"title": "Electromigration barriers: the Ru adatom on RuSi(110)", "crystal": {"formula": "RuSi", "structure": "CsCl type", "space group": "Pm-3m (221)", "r²SCAN conventional cell's edges in Å, and its angles": [2.914, 2.914, 2.914, 90.0, 90.0, 90.0]}, "face": "An ideal cut, bare and relaxed, with no search for a reconstruction or segregation. It has Ru and Si outermost. Of the 5 densest lattice planes that were compared, this has the lowest r²SCAN surface energy, as the mean of a cut's two sides.", "method": "Plane-wave PAW DFT, in a periodic slab of 80 atoms, 8.3 Å thick, with its lowest layers held, about 15 Å of vacuum and a dipole correction, at the perfect crystal's lattice at 0 K, with no spin–orbit coupling or zero-point energy. The learned potential PET-MAD proposed the starting structures, and gives none of the values. Structures and vibrations are r²SCAN's, without spin, with 0.25 eV of Gaussian smearing and k-points about 0.21 Å⁻¹ apart. Energies are single points on an interpolated mesh that is twice as fine, extrapolated from 0.15 eV of smearing to none, each with a search for lower electronic and magnetic states at 0.31 Å⁻¹. PBEsol and RPBE take those structures, scaled to their own volumes of the crystal. The smooth cutoff's middle is 450 eV in r²SCAN and 360 eV in the others. The vibrations of form 2 and the saddle of hop 2 were run separately, in 7 minutes on an H100, and aren't among its listed runs.", "lab_check": "This method missed its lab check. The main method differed from 11 measured barriers of a metal's own adatom, on faces of Al, Cu, Ir, Rh and W, by 22% on average (9 too high), and gave no value for 1 more. Our limit for passing is 20%. Vacancies, formation energies and compounds' faces are unchecked.", "our_tests": "In r²SCAN, on pure metals, larger slabs moved 47 defects' easiest barriers on average by 5% of their mean size (0.29 eV at most, and 8 by over 10%), their formation energies by 10% (0.22 eV, and 22), and 39 activation energies by 4% (0.28 eV, and 7). Denser k-points moved barriers and activation energies by under 1% on average, and δD's prefactor by up to twofold. Compounds' faces weren't tested so. A search can miss a lower form or route. ", "about": "As this defect travels it carries 1 Ru atom with it. A migration barrier is the highest saddle of the lowest route found on which the defect advances without end, over the lowest form that has the same atoms, which needn't lie on that route. How much it carries depends on its number too, so the activation energy adds its formation energy, with atoms taken from or given to the bulk. That is an effective energy at 300 °C, with the chemical potentials that the bulk's single defects set at the exact composition. δD is its number per area in equilibrium, with its vibrations' entropy, times its diffusion coefficient and an atom's volume, on a terrace with no steps or thermal expansion. Neither δD nor the activation energy is given where it forms for under 0.15 eV in this slab, since a face with so cheap a defect wouldn't stay as it was cut. Rates are from classical harmonic transition-state theory, with the forms in equilibrium with each other, and are poor for barriers under about 0.15 eV. All methods use r²SCAN's vibrations of all the free atoms, in which any mode under 0.7 THz counts as that, but for a saddle's unstable one. Diffusion is that of a walk on the listed hops. A hop with no prefactor of its own takes that of r²SCAN's limiting one, and a form with no vibrations of its own takes the entropy of r²SCAN's lowest. The walk's count of parallel paths can be threefold off. The temperatures stand for a working chip, an accelerated test and the hottest step in making its wiring, at zero pressure. The current's force isn't calculated here. Lengths are in Å, volumes in Å³, charges in e and moments in μB. Bader charges are rough, and are left out where the program found their basins unstable. In r²SCAN the Ru adatom on (110) rests at 0 K as Ru on Si's site and Si adatom, which is 0.06 eV lower, and its barrier counts from there.", "search": {"about": "The potential tried the extra atom's hops, alone and in exchange with a neighbour. The defect could have at most two further misplaced atoms or empty sites, within about 5 Å, and no deeper than 1.6 Å. It sought no saddle over 7 eV. r²SCAN screened the likely hops by single points, and refined the lowest routes by climbing-image elastic bands.", "on the potential": {"forms": 5, "elastic bands": 160}, "in r²SCAN": {"single points": 17, "relaxations": 6, "elastic bands": 8}}, "supercell": [[5.8275, -8.2413, 0.0], [5.8275, 8.2413, 0.0], [0.0, 0.0, 23.0]], "top layers of the clean face, in r²SCAN": {"Si": {"mean Bader charge": 0.44}, "Ru": {"mean Bader charge": -0.71}}, "forms, with energies over each method's lowest": [{"form": 1, "energy, eV": {"r²SCAN": 0.0, "PBEsol": 0.0, "RPBE": 0.0}, "in r²SCAN": {"parts": [{"part": "Ru on Si's site", "site's depth under the top": 0.0, "neighbours": {"Si": "1 at 2.29, 2 at 2.70, 1 at 3.06, 1 at 3.10", "Ru": "2 at 2.63, 2 at 2.70, 2 at 2.76"}, "Bader charge": -0.31, "moment": 0.73}, {"part": "Si adatom", "height over the top": 1.75, "straight beneath": "Si, 3.8 down", "neighbours": {"Ru": "1 at 2.29, 2 at 2.42"}, "Bader charge": 0.61}], "the parts' distances from each other, from an antisite's lattice site": [2.43], "structure": {"elements, in order": "Si16Ru16Si24Ru25", "positions": [[1.4569, 2.0603, 6.5], [1.4569, 0.0, 8.5603], [4.3706, -2.0603, 6.5], [4.3706, -4.1207, 8.5603], [4.3706, 2.0603, 6.5], [4.3706, 0.0, 8.5603], [4.3706, 6.181, 6.5], [4.3706, 4.1207, 8.5603], [7.2844, -2.0603, 6.5], [7.2844, -4.1207, 8.5603], [7.2844, 2.0603, 6.5], [7.2844, 0.0, 8.5603], [1.4569, -2.0603, 6.5], [7.2844, 4.1207, 8.5603], [4.3706, -6.181, 6.5], [10.1981, 0.0, 8.5603], [0.0, 0.0, 6.5], [5.8275, -6.181, 8.5603], [2.9138, -4.1207, 6.5], [2.9138, -2.0603, 8.5603], [2.9138, 0.0, 6.5], [2.9138, 2.0603, 8.5603], [2.9138, 4.1207, 6.5], [8.7413, -2.0603, 8.5603], [5.8275, -4.1207, 6.5], [5.8275, -2.0603, 8.5603], [5.8275, 0.0, 6.5], [5.8275, 2.0603, 8.5603], [5.8275, 4.1207, 6.5], [5.8275, 6.181, 8.5603], [8.7413, 0.0, 6.5], [8.7413, 2.0603, 8.5603], [1.4568, 2.065, 10.6207], [1.4568, -0.0127, 12.7402], [4.3718, -2.0601, 10.6113], [4.3422, -4.1257, 12.6876], [4.3572, -2.0559, 14.8434], [4.3587, 2.0609, 10.6216], [4.3709, -0.0045, 12.7106], [4.1473, 2.0626, 14.8505], [4.3688, 6.1811, 10.6113], [4.3983, 4.1152, 12.6881], [4.3888, 6.1839, 14.8428], [7.2843, -2.0483, 10.6293], [7.2843, -4.102, 12.7511], [7.282, -1.9236, 14.7285], [7.2843, 2.0569, 10.6259], [7.2841, 0.018, 12.7279], [7.2862, 2.0518, 14.7374], [1.4569, -2.0726, 10.6199], [7.284, 4.1009, 12.717], [1.4551, -2.1429, 14.7352], [4.3826, -6.1805, 10.6216], [10.1972, -0.0047, 12.7104], [4.5894, -6.1791, 14.848], [1.4561, 3.741, 16.531], [0.0034, 0.0088, 10.6165], [5.8391, -6.1608, 12.6677], [-0.0284, -0.1133, 14.6275], [2.919, -4.129, 10.5751], [2.909, -2.1051, 12.6015], [2.9341, -4.1776, 14.6449], [2.9104, 0.0096, 10.6164], [2.902, 2.0807, 12.6685], [2.9417, -0.1152, 14.6279], [2.9083, 4.1205, 10.6074], [8.7448, -2.0308, 12.6197], [2.9193, 4.2662, 14.6792], [5.8329, -4.1202, 10.6076], [5.8228, -2.0303, 12.6204], [5.8208, -3.9774, 14.6783], [5.8208, -0.0006, 10.5846], [5.821, 2.0588, 12.5952], [5.8035, 0.0566, 14.6531], [5.8222, 4.1131, 10.5749], [5.831, 6.1356, 12.6025], [5.8061, 4.0611, 14.6453], [8.7481, 0.0, 10.5848], [8.7479, 2.0588, 12.5968], [8.7645, 0.054, 14.6529], [1.4565, 2.0263, 15.0188]]}}}, {"form": 2, "energy, eV": {"r²SCAN": 0.06, "PBEsol": 0.32, "RPBE": 0.1}, "in r²SCAN": {"parts": [{"part": "Ru adatom", "height over the top": 1.48, "straight beneath": "Ru, 3.6 down", "neighbours": {"Si": "2 at 2.24", "Ru": "2 at 2.64"}, "moment": 1.32}], "its vibrations' entropy over form 1's, in k": 0.6, "its share of these defects at 300 °C": 0.22}}, {"form": 3, "energy, eV": {"r²SCAN": 0.61, "PBEsol": 0.64, "RPBE": 0.55}, "in r²SCAN": {"parts": [{"part": "Ru on Si's site", "site's depth under the top": 0.0}, {"part": "Si adatom", "height over the top": 1.6, "straight beneath": "Ru, 3.7 down", "neighbours": {"Ru": "1 at 2.22, 2 at 2.66", "Si": "1 at 2.38"}}], "the parts' distances from each other, from an antisite's lattice site": [2.08]}}, {"form": 4, "energy, eV": {"r²SCAN": 0.87, "PBEsol": 1.02, "RPBE": 0.8}, "in r²SCAN": {"parts": [{"part": "Ru adatom", "height over the top": 1.66, "straight beneath": "no atom", "neighbours": {"Si": "1 at 2.21", "Ru": "2 at 2.43"}, "moment": 1.74}]}}], "hops, with energies likewise": [{"hop": 1, "from form": 3, "to form": 1, "moves": ["Si goes 2.15 Å"], "saddle, eV": {"r²SCAN": 0.69, "PBEsol": 0.73, "RPBE": 0.62}}, {"hop": 2, "from form": 2, "to form": 3, "moves": ["Si goes 1.86 Å, from Si's site to off the sites", "Ru goes 1.71 Å, from off the sites to Si's site"], "saddle, eV": {"r²SCAN": 0.99, "PBEsol": 1.19, "RPBE": 0.97}, "r²SCAN Vineyard prefactor from form 1, THz": 0.94}, {"hop": 3, "from form": 4, "to form": 2, "moves": ["Ru goes 1.89 Å"], "saddle, eV": {"r²SCAN": 0.91, "PBEsol": 1.15, "RPBE": 0.88}, "r²SCAN Vineyard prefactor from form 1, THz": 2.1}, {"hop": 4, "from form": 3, "to form": 3, "moves": ["Ru goes 2.24 Å, from Ru's site to Si's site", "Ru goes 2.24 Å, from Si's site to Ru's site", "Si goes 2.06 Å, from off the sites to Si's site", "Si goes 2.06 Å, from Si's site to off the sites"], "saddle, eV": {"r²SCAN": 1.31, "PBEsol": 1.57, "RPBE": 1.29}, "r²SCAN Vineyard prefactor from form 1, THz": 10.0}, {"hop": 5, "from form": 2, "to form": 3, "moves": ["Ru goes 2.5 Å, from off the sites to Ru's site", "Ru goes 2.3 Å, from Ru's site to Si's site", "Si goes 2.13 Å, from Si's site to off the sites"], "saddle, eV": {"r²SCAN": 1.31, "PBEsol": 1.52, "RPBE": 1.21}, "r²SCAN Vineyard prefactor from form 1, THz": 0.8}], "directions": {"along [001]": {"the hops in one period of r²SCAN's route, each in some orientation and sense": [3, 3], "limiting hop": {"r²SCAN": 3, "PBEsol": 3, "RPBE": 3}, "migration barrier, eV": {"r²SCAN": 0.91, "PBEsol": 1.15, "RPBE": 0.88, "spread": "0.27 eV, or 27% of their mean size"}, "form 1 isn't on this route, whose barrier from its own lowest form is, in eV": {"r²SCAN": 0.85, "PBEsol": 0.82, "RPBE": 0.78}, "activation energy, with its formation, eV": {"r²SCAN": 4.03, "PBEsol": 4.12, "RPBE": 3.63, "spread": "0.49 eV, or 13% of their mean size"}, "rates": {"r²SCAN unstable mode, i THz": 2.9, "r²SCAN Vineyard prefactor from form 1, in the fixed cell, THz": 2.1, "log10 of the passages over one such saddle each way, per second, over the number of defects in the lowest form": {"100 °C": {"r²SCAN": 0.0, "PBEsol": -3.2, "RPBE": 0.4, "spread": 3.6}, "300 °C": {"r²SCAN": 4.3, "PBEsol": 2.2, "RPBE": 4.6, "spread": 2.4}, "400 °C": {"r²SCAN": 5.5, "PBEsol": 3.7, "RPBE": 5.7, "spread": 2.0}}}, "log10 of the defect's own diffusion coefficient at 300 °C, in cm²/s": {"r²SCAN": -11.1, "PBEsol": -13.1, "RPBE": -10.8}, "log10 of δD, in cm³/s": {"100 °C": {"r²SCAN": -63.9, "PBEsol": -65.1, "RPBE": -58.4, "spread": 6.7}, "300 °C": {"r²SCAN": -44.9, "PBEsol": -45.6, "RPBE": -41.3, "spread": 4.3}, "400 °C": {"r²SCAN": -39.6, "PBEsol": -40.2, "RPBE": -36.6, "spread": 3.6}}, "limiting saddle, in r²SCAN": {"moving atoms": [{"element": "Ru", "off the straight line": 0.1, "neighbours": {"Si": "1 at 2.18, 1 at 2.93", "Ru": "1 at 2.37, 1 at 2.74"}, "Bader charge": -0.49, "moment": 1.78}], "structure": {"elements, in order": "Si16Ru16Si24Ru25", "positions": [[1.4569, 2.0603, 6.5], [1.4569, 0.0, 8.5603], [4.3706, -2.0603, 6.5], [4.3706, -4.1207, 8.5603], [4.3706, 2.0603, 6.5], [4.3706, 0.0, 8.5603], [4.3706, 6.181, 6.5], [4.3706, 4.1207, 8.5603], [7.2844, -2.0603, 6.5], [7.2844, -4.1207, 8.5603], [7.2844, 2.0603, 6.5], [7.2844, 0.0, 8.5603], [1.4569, -2.0603, 6.5], [7.2844, 4.1207, 8.5603], [4.3706, -6.181, 6.5], [10.1981, 0.0, 8.5603], [0.0, 0.0, 6.5], [5.8275, -6.181, 8.5603], [2.9138, -4.1207, 6.5], [2.9138, -2.0603, 8.5603], [2.9138, 0.0, 6.5], [2.9138, 2.0603, 8.5603], [2.9138, 4.1207, 6.5], [8.7413, -2.0603, 8.5603], [5.8275, -4.1207, 6.5], [5.8275, -2.0603, 8.5603], [5.8275, 0.0, 6.5], [5.8275, 2.0603, 8.5603], [5.8275, 4.1207, 6.5], [5.8275, 6.181, 8.5603], [8.7413, 0.0, 6.5], [8.7413, 2.0603, 8.5603], [1.4586, 2.0587, 10.6299], [1.4659, -0.028, 12.7428], [1.3617, 2.3465, 14.6966], [4.3645, -2.0614, 10.609], [4.3455, -4.117, 12.6925], [4.3058, -2.0704, 14.8063], [4.3687, 2.0641, 10.6173], [4.4121, 0.0049, 12.668], [4.2518, 2.05, 14.91], [4.3745, 6.183, 10.6182], [4.3727, 4.1161, 12.7271], [4.4523, 6.2109, 14.809], [7.2906, -2.0505, 10.6181], [7.2907, -4.0832, 12.718], [7.2662, -2.0156, 14.742], [7.2804, 2.0603, 10.6209], [7.3022, 0.0069, 12.7179], [7.2899, 2.0475, 14.7434], [1.457, -2.0664, 10.6172], [7.2782, 4.1135, 12.7253], [1.4434, -2.1503, 14.8157], [4.368, -6.1831, 10.6046], [10.2128, -0.0013, 12.7311], [4.3698, -6.1806, 14.8119], [0.0083, 0.0032, 10.6154], [5.8329, -6.1916, 12.6666], [0.0791, -0.0465, 14.7252], [2.9121, -4.1322, 10.5869], [2.9165, -2.0788, 12.5996], [2.9016, -4.1508, 14.6447], [2.9141, 0.0122, 10.6064], [2.9146, 2.0438, 12.6795], [2.9948, -0.1, 14.668], [2.9104, 4.1091, 10.6168], [8.7496, -2.0451, 12.617], [2.9246, 4.2148, 14.6577], [5.8276, -4.1287, 10.6146], [5.8386, -2.0289, 12.5987], [5.7551, -4.0196, 14.6191], [5.826, 0.0046, 10.5779], [5.8324, 2.0602, 12.6004], [5.8311, 0.0323, 14.6332], [5.8222, 4.1329, 10.5997], [5.8255, 6.1787, 12.6469], [5.7939, 4.07, 14.6597], [8.7478, 0.0012, 10.5914], [8.7557, 2.0487, 12.6195], [8.786, -0.0008, 14.6515], [1.9166, 1.1113, 16.4027]]}}}, "across [001]": {"the hops in one period of r²SCAN's route, each in some orientation and sense": [4], "limiting hop": {"r²SCAN": 4, "PBEsol": 5, "RPBE": 5}, "migration barrier, eV": {"r²SCAN": 1.31, "PBEsol": 1.52, "RPBE": 1.21, "spread": "0.32 eV, or 23% of their mean size"}, "form 1 isn't on this route, whose barrier from its own lowest form is, in eV": {"r²SCAN": 0.7, "PBEsol": 0.93, "RPBE": 0.73}, "each method's limiting saddle over the plain Ru adatom on (110), eV": {"r²SCAN": 1.25, "PBEsol": 1.2, "RPBE": 1.11}, "activation energy, with its formation, eV": {"r²SCAN": 4.43, "PBEsol": 4.5, "RPBE": 3.96, "spread": "0.54 eV, or 13% of their mean size"}, "rates": {"r²SCAN unstable mode, i THz": 1.5, "r²SCAN Vineyard prefactor from form 1, in the fixed cell, THz": 10.0, "prefactor in a method with another limiting hop or lowest form, from r²SCAN's vibrations of those, as used, THz": {"PBEsol": 0.8, "RPBE": 0.8}, "log10 of the passages over one such saddle each way, per second, over the number of defects in the lowest form": {"100 °C": {"r²SCAN": -4.7, "PBEsol": -8.7, "RPBE": -4.4, "spread": 4.3}, "300 °C": {"r²SCAN": 1.5, "PBEsol": -1.5, "RPBE": 1.3, "spread": 3.0}, "400 °C": {"r²SCAN": 3.2, "PBEsol": 0.5, "RPBE": 2.9, "spread": 2.7}}}, "log10 of the defect's own diffusion coefficient at 300 °C, in cm²/s": {"r²SCAN": -13.3, "PBEsol": -15.4, "RPBE": -12.9}, "log10 of δD, in cm³/s": {"100 °C": {"r²SCAN": -67.9, "PBEsol": -69.3, "RPBE": -62.2, "spread": 7.1}, "300 °C": {"r²SCAN": -47.0, "PBEsol": -47.9, "RPBE": -43.4, "spread": 4.5}, "400 °C": {"r²SCAN": -41.3, "PBEsol": -42.0, "RPBE": -38.1, "spread": 3.9}}, "limiting saddle, in r²SCAN": {"moving atoms": [{"element": "Ru", "off the straight line": 0.39, "neighbours": {"Si": "2 at 2.26, 1 at 2.69", "Ru": "1 at 2.31, 1 at 2.57"}, "Bader charge": -0.74}, {"element": "Ru", "off the straight line": 0.51, "neighbours": {"Si": "1 at 2.24, 1 at 2.25, 1 at 2.76", "Ru": "1 at 2.31, 1 at 2.67"}, "Bader charge": -0.76}, {"element": "Si", "off the straight line": 0.16, "neighbours": {"Si": "1 at 2.56"}, "Bader charge": 0.78}, {"element": "Si", "off the straight line": 0.1, "neighbours": {"Ru": "1 at 2.26, 1 at 2.31, 1 at 2.47", "Si": "1 at 2.48"}, "Bader charge": 0.62}], "structure": {"elements, in order": "Si16Ru16Si24Ru25", "positions": [[1.4569, 2.0603, 6.5], [1.4569, 0.0, 8.5603], [4.3706, -2.0603, 6.5], [4.3706, -4.1207, 8.5603], [4.3706, 2.0603, 6.5], [4.3706, 0.0, 8.5603], [4.3706, 6.181, 6.5], [4.3706, 4.1207, 8.5603], [7.2844, -2.0603, 6.5], [7.2844, -4.1207, 8.5603], [7.2844, 2.0603, 6.5], [7.2844, 0.0, 8.5603], [1.4569, -2.0603, 6.5], [7.2844, 4.1207, 8.5603], [4.3706, -6.181, 6.5], [10.1981, 0.0, 8.5603], [0.0, 0.0, 6.5], [5.8275, -6.181, 8.5603], [2.9138, -4.1207, 6.5], [2.9138, -2.0603, 8.5603], [2.9138, 0.0, 6.5], [2.9138, 2.0603, 8.5603], [2.9138, 4.1207, 6.5], [8.7413, -2.0603, 8.5603], [5.8275, -4.1207, 6.5], [5.8275, -2.0603, 8.5603], [5.8275, 0.0, 6.5], [5.8275, 2.0603, 8.5603], [5.8275, 4.1207, 6.5], [5.8275, 6.181, 8.5603], [8.7413, 0.0, 6.5], [8.7413, 2.0603, 8.5603], [1.4403, 2.0566, 10.6249], [1.4115, -0.0027, 12.7253], [1.4404, 2.0725, 14.7536], [4.3802, -2.051, 10.6295], [4.3615, -4.1126, 12.7133], [4.3564, -2.0671, 14.7618], [4.3812, 2.0532, 10.6383], [4.3805, -0.0028, 12.7297], [4.3051, 2.0895, 14.7208], [4.3631, 6.1898, 10.6279], [4.3717, 4.1133, 12.7406], [4.8151, 5.9833, 15.2553], [7.2862, -2.0412, 10.6289], [7.2884, -4.1158, 12.7108], [6.8516, -2.2168, 15.3014], [7.2739, 2.041, 10.6198], [7.3323, -0.0154, 12.9161], [6.5975, 2.1258, 15.6634], [1.4439, -2.0597, 10.633], [7.295, 4.114, 12.7393], [1.4692, -2.0706, 14.757], [4.3674, -6.1922, 10.6171], [10.1503, -0.0107, 12.8083], [4.7472, -6.0421, 15.261], [-0.0001, -0.0099, 10.5738], [5.8217, -6.1989, 12.5909], [-0.0505, -0.0021, 14.6884], [2.9215, -4.0916, 10.5835], [2.9054, -2.0325, 12.6167], [2.9434, -4.0518, 14.6421], [2.9101, 0.0104, 10.589], [2.8894, 2.0568, 12.6311], [2.8737, 0.0132, 14.6471], [2.9175, 4.0991, 10.5907], [8.7386, -2.0501, 12.5503], [2.9203, 7.1782, 15.0363], [5.8328, -4.1197, 10.5818], [5.8076, -2.0411, 12.5987], [5.8356, -4.1367, 14.6166], [5.8289, -0.0034, 10.5572], [5.7905, 2.0275, 12.5988], [5.7833, -0.0157, 14.7308], [5.8321, 4.117, 10.5858], [5.8329, 6.1714, 12.6106], [5.8634, 4.0726, 14.6539], [8.7474, 0.0004, 10.5439], [8.7189, 2.0603, 12.5289], [8.5573, 1.2383, 14.9557], [2.904, 4.1339, 14.646]]}}}}, "for reference, copper's adatom on (111), calculated alike": {"migration barrier, eV": {"r²SCAN": 0.05, "PBEsol": 0.05, "RPBE": 0.05}, "activation energy, with its formation, eV": {"r²SCAN": 0.94, "PBEsol": 0.99, "RPBE": 0.75}}, "doubts": ["Some of these results are doubtful; see the notes after them."], "notes_on_the_results": {"doubts": ["The search found other magnetic states, lower by up to 0.31 eV in r²SCAN, 0.05 eV in PBEsol and 0.11 eV in RPBE. Their energies are used, but their structures weren't relaxed again. r²SCAN tends to overstate metals' magnetism."]}, "run_times": ["r²SCAN relaxation of the crystal, and its stresses in each functional, in the DFT code (2 atoms): 18 s on 16 vCPUs (AMD EPYC).", "r²SCAN relaxation of the clean face in the DFT code (10 atoms): 8 s on 16 vCPUs (AMD EPYC).", "r²SCAN relaxation (80 atoms): 28 s on 16 vCPUs (AMD EPYC).", "r²SCAN single point, with a search for lower electronic states, in the DFT code (80 atoms): 358 s on 16 vCPUs (AMD EPYC).", "PBEsol single point, with a search for lower electronic states, in the DFT code (80 atoms): 142 s on 16 vCPUs (AMD EPYC).", "RPBE single point, with a search for lower electronic states, in the DFT code (80 atoms): 169 s on 16 vCPUs (AMD EPYC).", "r²SCAN vibrations in the DFT code, 4 runs (80 to 81 atoms): 25 to 368 s each on one H200.", "search for forms and paths on a learned potential, 2 runs (81 atoms): 910 to 1,852 s each on 16 vCPUs (AMD EPYC, Intel Xeon).", "r²SCAN single points on proposed structures in the DFT code, 2 runs (81 atoms): 74 to 203 s each on 16 vCPUs (AMD EPYC).", "r²SCAN relaxation, 5 runs (81 atoms): 9 to 17 s each on one H200.", "r²SCAN climbing-image elastic band in the DFT code, 4 runs (81 atoms): 27 to 56 s each on one H200.", "r²SCAN single point, with a search for lower electronic states, in the DFT code, 7 runs (81 atoms): 21 to 32 s each on one H200.", "PBEsol single point, with a search for lower electronic states, in the DFT code, 7 runs (81 atoms): 13 to 18 s each on one H200.", "RPBE single point, with a search for lower electronic states, in the DFT code, 7 runs (81 atoms): 15 to 22 s each on one H200.", "r²SCAN single points on proposed structures in the DFT code, 2 runs (81 atoms): 10 to 15 s each on one H100.", "r²SCAN relaxation (81 atoms): 10 s on one H100.", "r²SCAN climbing-image elastic band in the DFT code, 4 runs (81 atoms): 23 to 45 s each on one H100.", "r²SCAN single point, with a search for lower electronic states, in the DFT code, 3 runs (81 atoms): 20 to 26 s each on one H100.", "PBEsol single point, with a search for lower electronic states, in the DFT code, 3 runs (81 atoms): 13 to 14 s each on one H100.", "RPBE single point, with a search for lower electronic states, in the DFT code, 3 runs (81 atoms): 13 to 15 s each on one H100.", "r²SCAN vibrations, for some of the atoms, in the DFT code, 4 runs (81 atoms): 107 to 117 s each on one H100."]}